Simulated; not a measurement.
{"formula": "SrBi2", "space_group": "P2_1/m", "property": "relaxed structure and formation energy", "method": {"name": "r²SCAN+rVV10", "program": "dft", "known_error": "On compounds with a large volume per atom in our tests, it missed measured formation enthalpies by 0.06 eV per atom and volumes by 1.7% on average. Its competing phases and elements may have used any of our builds. Put on one zero, their energies agreed within 0.13 meV per atom in nine of ten, but about one magnetic run in fifty ended in another state."}, "notes": ["A learned potential took the relaxation's first steps, and DFT finished it. No distortion of lower symmetry was looked for, except any that an order of spins or orbitals brings, so the crystal may be unstable against one.", "The values with spin–orbit coupling rest on a further run, with no atom moved. All the others leave it out.", "The hull is built from a list of measured and predicted phases of these elements, in the same method. Most of those were relaxed by a learned potential and then loosely by DFT, which in a few left the potential's cell as it was.", "Without spin–orbit coupling, which lowers free atoms of Tl, Pb, Bi and Po, the cohesive energy is too high.", "The states at the Fermi level are averaged over about 0.1 eV.", "A label such as Bi1 counts that element's sites, in the structure's order.", "The formation energy is relative to fcc Sr (ferromagnetic in r²SCAN+rVV10, unlike the real metal; the moments lower that metal by about 8 meV per Sr atom) and rhombohedral Bi."], "structure": {"cell": {"a": 4.953, "b": 4.569, "c": 9.23, "beta": 103.8}, "sites": [["Sr", "2e", 0.0879, 0.25, 0.2037], ["Bi", "2e", 0.4493, 0.25, 0.88], ["Bi", "2e", 0.7014, 0.25, 0.4804]], "relaxed_in": "r²SCAN+rVV10", "before_relaxation": {"source": "a calculated one, made by putting other elements into a structure from the Materials Project or the Crystallography Open Database and relaxing it with the learned potential PET-OMat", "space_group": "P2_1/m", "cell": {"a": 4.989, "b": 4.663, "c": 9.361, "beta": 104.2}, "sites": [["Sr", "2e", 0.089, 0.25, 0.2011], ["Bi", "2e", 0.4494, 0.25, 0.8811], ["Bi", "2e", 0.7095, 0.25, 0.4818]]}}, "values": {"formation_energy_eV_per_atom": -0.726, "energy_above_hull_meV_per_atom": 0, "cohesive_energy_eV_per_atom": 3.07, "band_gap_eV": 0.0, "states_at_fermi_level_per_eV_per_atom": 0.23, "unenhanced_sommerfeld_coefficient_mJ_per_K2_per_mol_of_atoms": 0.54, "density_g_per_cm3": 8.28, "volume_Å3_per_atom": 33.81, "magnetic_order": "none", "formation_energy_with_spin_orbit_eV_per_atom": -0.723, "band_gap_with_spin_orbit_eV": 0.0, "states_at_fermi_level_with_spin_orbit_per_eV_per_atom": null, "dimensions_of_bonding": 3, "is_polar": false, "nearest_neighbours_Å": {"Bi–Bi": 3.11, "Sr–Bi": 3.45}, "neighbours": {"Sr": "10 Bi at 3.45 to 3.83 Å", "Bi1": "2 Bi at 3.14 Å and 6 Sr (4 at 3.45, 1 at 3.80 and 1 at 3.83 Å)", "Bi2": "4 Bi (2 at 3.11 and 2 at 3.69 Å) and 4 Sr (1 at 3.47, 1 at 3.54 and 2 at 3.66 Å)"}, "lowest_mixture_of_other_formulas": [{"formula": "Sr2Bi3", "space_group": "Pnna", "share_of_atoms": 0.833, "formation_energy_eV_per_atom": -0.855, "structure_is_from": "the Materials Project"}, {"formula": "Bi", "share_of_atoms": 0.167}], "energy_above_that_mixture_meV_per_atom": -13}, "notes_on_the_results": {"notes": ["Only estimates put some other structures of this formula higher, so one may still be lower. They rest partly on a stored DFT result in the DFT code's r²SCAN, shifted by a fit to the scale of the DFT code's r²SCAN+rVV10, and partly on a structure that a learned potential relaxed, and DFT didn't. The nearest are in space groups Cmcm and I4_1/amd, and are estimated to lie about 5 and 10 meV per atom higher.", "The relaxed crystal is itself among the listed phases, one built by analogy with a form of SrSb₂.", "No moments survive from a start with parallel spins.", "It has no gap, as the valence and conduction bands overlap, by at least 0.67 eV.", "With spin–orbit coupling it has no gap, as the valence and conduction bands overlap by at least 0.50 eV. Without it there is none, as they overlap by at least 0.67 eV. The two overlaps come from different k-points, so a change in them needn't all be the coupling's.", "No value is given for the states at the Fermi level with spin–orbit coupling, since the states vary too steeply with energy there for an average to describe them."]}, "run_times": {"relaxation_and_ground_state": ["r²SCAN+rVV10 single point, 3 runs (6 atoms): from 10 s (168 k-points, light settings) to 28 s (480 k-points) on 4 vCPUs (Intel Xeon), summing to 61 s.", "r²SCAN+rVV10 single point (6 atoms, 168 k-points, spin-polarised, light settings): 5 s on 16 vCPUs (AMD EPYC 9R45).", "r²SCAN+rVV10 relaxation (6 atoms, 196 k-points, 6 steps): 22 s on 4 vCPUs (Intel Xeon Platinum 8488C).", "r²SCAN+rVV10 single point with band energies, 2 runs (6 atoms, 252 k-points): 21 s (bands at 20 k-points) and 35 s (bands at 304 k-points) on 4 vCPUs (Intel Xeon).", "r²SCAN+rVV10 single point with band energies (6 atoms, 252 k-points, bands at 1,039 k-points): 28 s on 16 vCPUs (AMD EPYC).", "r²SCAN+rVV10 single point with density of states (6 atoms, 96 k-points, 768-point k-mesh for the density of states): 18 s on 4 vCPUs (Intel Xeon 6975P-C).", "r²SCAN+rVV10+SOC single point with density of states (6 atoms, 96 k-points, 768-point k-mesh for the density of states): 3 s on one H100 GPU.", "r²SCAN+rVV10+SOC single point with band energies (6 atoms, 96 k-points, bands at 14 k-points): 9 s on 16 vCPUs (AMD EPYC).", "Together these used 22 vCPU-minutes and 3 s of an H100."]}}